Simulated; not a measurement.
{"formula": "LiBNH5", "space_group": "Pbca", "property": "electric field gradients and quadrupole couplings", "method": {"name": "r²SCAN+rVV10", "program": "dft", "known_error": "In our tests on 74 crystals, 83 quadrupole couplings of various elements lay typically 10% from the measured ones, and within 25% four times in five, though small ones can be far off."}, "notes": ["The gradients are for atoms at rest. Vzz is the tensor's principal value of largest size. A coupling is the size of eQVzz/h, for the isotope's tabulated quadrupole moment Q (Stone, IAEA, INDC(NDS)-0833, 2021). A site's number counts its element's sites in the structure's order.", "Our tests had no ²H, and no ¹⁴N in a molecule. Where water or a CH₃, NH₃ or NH₄ group turns, a measured coupling is an average, and can be far smaller.", "The remaining notes are on the crystal's structure and ground state.", "The gap in r²SCAN+rVV10 is typically 20 to 30% too narrow, by our tests."], "caution": "Some of these results are doubtful; see the notes after them.", "values": {"sites": {"Li": {"Vzz_1e21_V_per_m2": -0.23, "asymmetry": 0.3, "isotope": "7Li", "quadrupole_coupling_size_MHz": 0.221, "highest_NQR_line_MHz": 0.112}, "B": {"Vzz_1e21_V_per_m2": 0.25, "asymmetry": 0.85, "Vzz_axis": "at 79° to the line to its nearest atom, an H", "isotope": "11B", "quadrupole_coupling_size_MHz": 0.245, "highest_NQR_line_MHz": 0.137}, "N": {"Vzz_1e21_V_per_m2": -7.34, "asymmetry": 0.39, "isotope": "14N", "quadrupole_coupling_size_MHz": 3.63, "highest_NQR_line_MHz": 3.07}, "H1": {"Vzz_1e21_V_per_m2": 1.63, "asymmetry": 0.08, "isotope": "2H", "quadrupole_coupling_size_MHz": 0.113, "highest_NQR_line_MHz": 0.087}, "H2": {"Vzz_1e21_V_per_m2": 1.67, "asymmetry": 0.1, "isotope": "2H", "quadrupole_coupling_size_MHz": 0.115, "highest_NQR_line_MHz": 0.089}, "H3": {"Vzz_1e21_V_per_m2": 3.73, "asymmetry": 0.1, "isotope": "2H", "quadrupole_coupling_size_MHz": 0.258, "highest_NQR_line_MHz": 0.2}, "H4": {"Vzz_1e21_V_per_m2": 1.58, "asymmetry": 0.05, "isotope": "2H", "quadrupole_coupling_size_MHz": 0.109, "highest_NQR_line_MHz": 0.083}, "H5": {"Vzz_1e21_V_per_m2": 3.67, "asymmetry": 0.11, "isotope": "2H", "quadrupole_coupling_size_MHz": 0.254, "highest_NQR_line_MHz": 0.198}}}, "structure": {"cell": {"a": 5.075, "b": 6.856, "c": 13.385}, "sites": [["Li", "8c", 0.0732, 0.0516, 0.1745], ["B", "8c", 0.0441, 0.5986, 0.8503], ["N", "8c", 0.2056, 0.0667, 0.913], ["H", "8c", 0.0412, 0.561, 0.1778], ["H", "8c", 0.0977, 0.6927, 0.7749], ["H", "8c", 0.1295, 0.1962, 0.936], ["H", "8c", 0.141, 0.1832, 0.6072], ["H", "8c", 0.2576, 0.0079, 0.4771]], "relaxed_in": "r²SCAN+rVV10", "starting_structure": "a calculated one from the Materials Project"}, "ground_state": {"method": "r²SCAN+rVV10", "program": "dft", "energy_above_hull_meV_per_atom": 35, "magnetic_order": "none"}, "notes_on_the_results": {"notes": ["By Löwdin's projections, B's p orbital along the axis of Vzz holds 0.74 electrons, and the two across it 0.93 each on average. These counts move charge from anions to cations, so they compare only between sites with like neighbours, and to about 0.03 electron. In our tests an imbalance of under 0.2 electron followed the gradient poorly.", "Where the asymmetry is near 1, Vzz's sign and axis say little."]}, "run_times": {"this_property": ["r²SCAN+rVV10 single point with electric field gradients (64 atoms, 80 k-points): 13 s on 16 vCPUs (AMD EPYC).", "r²SCAN+rVV10 single point (64 atoms, 80 k-points): 15 s on 16 vCPUs (AMD EPYC).", "Together these used 7.5 vCPU-minutes."]}}